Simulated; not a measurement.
{"material": "amorphous Ca₃₈B₃₇Si₂₅ oxide", "nominal_atomic_percent": {"B": 15.2, "Ca": 15.61, "O": 58.93, "Si": 10.27}, "how_its_cells_were_made": "The learned potential PET-MAD-S 1.6 cooled 6 melts of about 99 atoms (starting temperature 3600 to 4300 K) at 100 to 120 K/ps, with its pressure corrected to DFT's, to 45% of their starting temperature, and then to 300 K in a few ps. VASP, in r²SCAN+rVV10 without spin, then relaxed each glass's atoms and volume at 0 K. Springs kept the hot anions from pairing. So fast a quench leaves more disorder than a real glass has, and the composition may really crystallise or unmix.", "cell": "Number 2 of 6. One cell's values scatter about the glass's.", "atoms_in_the_cell": {"B": 14, "Ca": 15, "O": 56, "Si": 10}, "structure": {"method": "A learned potential's quench, last relaxed in r²SCAN+rVV10 by our DFT code.", "cubic_cell_side_angstrom": 10.687, "positions_angstrom": {"B": [[1.94, 9.31, 2.09], [2.83, 5.93, 0.98], [0.75, 7.62, 5.69], [5.55, 4.82, 5.27], [1.99, 1.44, 8.03], [7.39, 3.75, 6.61], [6.93, 4.9, 1.57], [4.27, 1.7, 8.11], [7.59, 5.35, 8.38], [1.31, 4.72, 10.27], [8.14, 9.27, 7.28], [2.89, 1.57, 10.15], [3.16, 7.6, 5.83], [4.15, 9.76, 5.07]], "Ca": [[5.78, 7.65, 7.09], [10.11, 3.7, 8.67], [1.2, 2.79, 4.67], [4.9, 6.7, 3.43], [4.05, 3.82, 2.15], [8.25, 6.64, 4.81], [5.4, 0.17, 0.51], [1.85, 7.04, 8.48], [9.75, 3.92, 1.98], [0.04, 10.13, 9.33], [4.77, 2.09, 5.23], [9.85, 0.48, 3.13], [6.0, 6.87, 10.59], [9.42, 6.65, 0.19], [7.51, 0.99, 8.08]], "O": [[0.17, 6.73, 6.75], [4.6, 4.42, 4.37], [1.12, 8.25, 2.29], [1.57, 10.57, 2.45], [2.14, 9.15, 9.7], [4.11, 1.48, 9.51], [2.05, 7.13, 5.21], [4.1, 8.38, 5.01], [5.26, 10.43, 4.61], [6.63, 1.63, 3.69], [3.55, 7.4, 7.08], [9.31, 1.89, 9.63], [9.96, 6.28, 2.47], [9.65, 2.91, 4.1], [4.81, 8.78, 10.25], [6.98, 7.57, 3.22], [8.35, 1.91, 1.6], [10.35, 7.81, 9.08], [7.67, 8.09, 0.67], [3.11, 1.99, 3.39], [1.74, 1.63, 9.39], [7.3, 0.46, 10.3], [7.84, 5.14, 0.61], [5.67, 5.41, 1.6], [10.63, 3.23, 6.49], [8.46, 7.86, 6.93], [5.36, 1.54, 7.44], [9.11, 10.04, 7.77], [0.04, 4.66, 0.08], [7.3, 4.01, 2.64], [8.38, 4.62, 5.83], [0.78, 2.34, 2.32], [3.15, 6.06, 2.24], [6.06, 3.81, 6.08], [6.59, 6.2, 8.58], [1.51, 4.86, 8.95], [2.4, 4.68, 0.51], [6.0, 6.11, 5.38], [3.12, 10.48, 5.61], [7.49, 4.03, 8.04], [8.95, 5.8, 8.46], [2.92, 1.49, 0.82], [10.48, 7.69, 4.61], [3.17, 9.14, 1.51], [5.64, 2.33, 1.4], [8.13, 10.35, 4.62], [9.27, 8.8, 2.64], [1.0, 8.93, 6.32], [8.02, 2.43, 6.35], [6.83, 9.58, 7.21], [1.26, 0.49, 7.43], [0.71, 0.6, 4.87], [3.0, 6.91, 10.66], [9.8, 10.68, 0.69], [3.06, 2.05, 7.43], [6.78, 10.01, 2.39]], "Si": [[2.08, 1.44, 2.26], [3.28, 8.56, 10.64], [1.46, 10.42, 5.95], [10.44, 7.7, 3.0], [7.68, 8.58, 2.18], [6.78, 10.68, 3.93], [9.66, 7.15, 7.79], [8.7, 1.02, 0.16], [9.28, 3.23, 5.62], [6.94, 2.45, 2.29]]}}, "density": {"method": "The volume that VASP's r²SCAN+rVV10 gave after the learned potential's quench.", "known_error": "It was 4% from the measured density (root mean square) in 45 oxide glasses and dense films.", "g_per_cm3": 2.62}, "thermal_conductivity": {"method": "Calculated by the harmonic theory of Allen and Feldman, in r²SCAN+rVV10 without spin, by our plane-wave PAW DFT code. That relaxed the cell's atoms again at its volume, to 0.003 eV/Å, and found its force constants by perturbation theory, at 500 eV and Γ. They were interpolated to 4×4×4 wavevectors, with the long-ranged forces of the Born charges. A mode's diffusivity sums its couplings to the others by the heat flux, and we gave that sum's delta function a Gaussian's standard deviation of 1.4 meV, which is four spacings of the lower half of the modes. The modes have Bose–Einstein statistics, and the structure is frozen at every temperature. Anharmonicity, the long free paths of sound waves, any electrons' heat and a film's interfaces are left out.", "known_error": "It usually reads low, and it failed its check on films. For about 55 bulk oxide glasses at room temperature, it gave a median 0.8 of the measured value, and 0.65 to 1.1 for eight in ten. About a quarter of those were measured as diffusivities, which we multiplied by our own heat capacities. For 19 oxide and nitride films the median was 0.8 too, but that range was 0.5 to 1.6, and it predicted the changes between one laboratory's films no better than assuming none. In–Zn and In–Ga–Zn oxides read 0.45 to 0.75, and no oxide of Hf or Zr could be checked. Other temperatures are nearly unchecked, and the cold values can be much lower still, as Si₃N₄'s was at 100 K.", "at_300_k_w_per_m_k": 0.688, "along_x_y_and_z_at_300_k_w_per_m_k": [0.728, 0.613, 0.722], "by_temperature_w_per_m_k": {"100 K": 0.395, "150 K": 0.523, "200 K": 0.6, "250 K": 0.651, "300 K": 0.688, "400 K": 0.736, "500 K": 0.767, "600 K": 0.787}}, "dielectric_response": {"method": "Perturbation theory in r²SCAN+rVV10 by our DFT code, on a shifted 2×2×2 mesh, with the ions' part from the harmonic modes at Γ. One soft mode can dominate that part in a cell.", "known_error": "These weren't themselves checked against measurements. In 356 oxide cells both constants were a median 2% above those of a method in VASP, whose static constant erred by about 25% against measured oxides. That one was 1.6 to 1.8 times too high for five of nine films with much La or Zr, and only 0.4 to 0.6 of the four highest measured constants, those of Nb₂O₅, SrTa₂O₆, LaLuO₃ and a bismuth borate.", "electronic_dielectric_constant": 2.6, "static_dielectric_constant": 6.74, "mean_born_charges_e": {"B": 2.15, "Ca": 2.35, "O": -1.71, "Si": 3.03}}, "run_times": ["r²SCAN+rVV10 relaxation, perturbation theory with a field and Allen–Feldman sums in our DFT code (95 atoms): 392 s on 16 vCPUs (AMD EPYC)."]}